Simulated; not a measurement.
{"formula": "Cs3Tl(SO4)2", "space_group": "P-3m1", "property": "refractive index and optical absorption", "method": {"name": "r²SCAN with spin–orbit coupling, by independent particles, with the shift that would give HSE06's gap without the coupling, and without excitons, local fields or phonons", "program": "dft", "known_error": "In our tests it missed 15 measured gaps of compounds of Tl, Pb or Bi by 0.4 eV on average, mostly too low, and eight refractive indices were 4% too high."}, "notes": ["Each transition is smeared by 0.1 eV, which limits how well an onset is placed.", "The remaining notes are on the crystal's structure and ground state.", "The gap in r²SCAN is typically 20 to 30% too narrow, by our tests.", "With spin–orbit coupling a gap in r²SCAN is usually too narrow, so it needn't be nearer the real one than the gap without."], "values": {"refractive_index_at_long_wavelengths": 1.66, "electronic_permittivity": 2.76, "refractive_index_at_589_nm": 1.68, "refractive_index_at_589_nm_by_polarisation": {"across c": 1.68, "along c": 1.69}, "birefringence_at_long_wavelengths": 0.007, "birefringence_at_589_nm": 0.008, "abbe_number": 50, "onset_of_direct_absorption_at_1_per_μm_eV": 5.56, "onset_above_band_gap_eV": 0.29, "onset_of_direct_absorption_at_10_per_μm_eV": 5.75, "direct_absorption_at_589_nm_per_μm": 0, "efficiency_of_an_ideal_solar_cell_0.5_μm_thick_by_direct_absorption_percent": 0.0}, "structure": {"cell": {"a": 6.299, "c": 8.14}, "sites": [["Cs", "1a", 0, 0, 0], ["Cs", "2d", "1/3", "2/3", 0.316], ["Tl", "1b", 0, 0, 0.5], ["S", "2d", "1/3", "2/3", 0.7714], ["O", "2d", "1/3", "2/3", 0.9516], ["O", "6i", 0.205, 0.795, 0.7075]], "relaxed_in": "r²SCAN", "starting_structure": "a calculated one, made by putting other elements into a structure from the Materials Project or the Crystallography Open Database and relaxing it with the learned potential PET-OMat"}, "ground_state": {"method": "r²SCAN", "program": "dft", "energy_above_hull_meV_per_atom": 20, "magnetic_order": "none"}, "notes_on_the_results": {"notes": ["Every transition is moved up by 1.06 eV, which without the coupling would make the least direct gap 5.97 eV, as in HSE06. The coupling narrows r²SCAN's least direct gap by 0.49 eV, to 4.42 eV, which the shift makes 5.48 eV. It narrows r²SCAN's band gap by 0.49 eV, and the same change turns the 5.76 eV in HSE06 into 5.27 eV.", "Some polarisation reaches 1 per μm at 5.51 eV, and at 5.62 eV all of them do, a spread of 0.10 eV. By axis, it is first reached at 5.62 eV across c and 5.51 eV along c.", "Up to 12 eV, the mean ε₂, smoothed by 0.1 eV, has 5 peaks, of which the lowest in energy and the most prominent are 1.1 at 5.9 eV, 2.6 at 7.0 eV, 2.1 at 8.1 eV and 2.1 at 8.9 eV.", "Without the coupling, by the same functional and shift, absorption would reach 1 per μm at 6.31 eV, which is 0.55 eV above its band gap of 5.76 eV; the index at 589 nm would be 1.67; the Abbe number would be 53.2; a film's efficiency would be 0.0%."]}, "run_times": {"this_property": ["HSE06 single point with band energies (14 atoms, 18 k-points, bands at 3 k-points): 14 s on 16 vCPUs (AMD EPYC).", "r²SCAN+SOC single point with band energies (14 atoms, 36 k-points, with a search for the band edges over many further k-points): 16 s on 16 vCPUs (Intel Xeon).", "r²SCAN+SOC single point with independent-particle optics (14 atoms, 72 k-points, 4,608-point k-mesh for the optics, 210 bands): 13 min on 16 vCPUs (Intel Xeon).", "r²SCAN single point with independent-particle optics (14 atoms, 72 k-points, 4,608-point k-mesh for the optics, 105 bands): 84 s on 16 vCPUs (Intel Xeon).", "r²SCAN single point with independent-particle optics (14 atoms, 72 k-points, 105 bands, k·p interpolation between the k-points): 23 s on 4 vCPUs (AMD EPYC).", "Together these used 4.1 vCPU-hours."]}}